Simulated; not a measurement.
{"formula": "YPd4Sn", "space_group": "C2/m", "property": "Mössbauer parameters", "of": {"nucleus": "119Sn"}, "method": {"name": "r²SCAN", "program": "dft", "known_error": "In our tests its isomer shifts missed 27 measured ones by 0.12 mm/s on average, and its splittings were typically a quarter off, and too large for tin(II)."}, "notes": ["The parameters are for atoms at rest. Velocities are for the γ ray of 23.87 keV. The splitting has the sign of eQVzz, for the excited level's tabulated quadrupole moment Q of −132 mb (Stone, IAEA, INDC(NDS)-0833, 2021).", "The isomer shift is against CaSnO₃ or SnO₂, from the density at the nucleus by a straight line that is fitted to the measured shifts of 27 sites. How well it ranks similar crystals hasn't been tested.", "Spin–orbit coupling is left out, which can move the gradients at and beside Sn. In our tests it moved some heavy elements' by next to nothing, and Bi's in Bi₂Se₃ by over half."], "values": {"sites": {"Sn": {"isomer_shift_mm_per_s": 1.55, "quadrupole_splitting_mm_per_s": 0.75, "Vzz_1e21_V_per_m2": -8.91, "asymmetry": 0.31, "Vzz_axis": "at 51° to its shortest bond (to Pd)"}}}, "structure": {"cell": {"a": 9.561, "b": 3.661, "c": 6.491, "beta": 110.98}, "sites": [["Y", "2a", 0, 0, 0], ["Pd", "4i", 0.33, 0, 0.1804], ["Pd", "4i", 0.3402, 0, 0.6553], ["Sn", "2c", 0, 0, 0.5]], "relaxed_in": "r²SCAN", "starting_structure": "a calculated one from the Alexandria database"}, "ground_state": {"method": "r²SCAN", "program": "dft", "energy_above_hull_meV_per_atom": 94, "magnetic_order": "none"}, "notes_on_the_results": {"notes": ["By Löwdin's projections, Sn's valence shell holds 1.33 s and 2.81 p electrons, of which the p orbital along the axis of Vzz holds 1.02 electrons, and the two across it 0.90 each on average. These counts move charge from anions to cations, so they compare only between sites with like neighbours, and to about 0.03 electron. In our tests an imbalance of under 0.2 electron followed the gradient poorly. In a few test crystals an s electron was worth about +3.6 mm/s of shift, and a p electron −0.4."]}, "run_times": {"this_property": ["r²SCAN single point with electric field gradients, 2 runs (6 atoms): 26 s (1,920 k-points) and 59 s (4,200 k-points) on 16 vCPUs (Intel Xeon).", "r²SCAN single point (6 atoms, 864 k-points): 65 s on 4 vCPUs (Intel Xeon).", "Together these used 27 vCPU-minutes."]}}